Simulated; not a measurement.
{"title": "Ligand's removal by a hydrogen atom, on α-cristobalite SiO₂(101) with 4.9 single silanols per nm²: first Ga(NMe₂)₃ monomer binds at O–H and loses NMe₂ as HNMe₂; and in this step an H atom takes the grafted group's NMe₂, as HNMe₂", "sort": "ligand's removal by a hydrogen atom", "process": "Steps of this sort occur in a plasma's half-cycle of atomic layer deposition. These molecules and this surface are one of many combinations that were calculated for comparison, and need not be a working process.", "equation": "O–Ga(NMe₂)₂* + H → O–Ga(NMe₂)* + HNMe₂", "notation": "A star marks what is bound to the surface. The atoms before a grafted atom count the surface's hydrogens that its ligands have taken, and it may be bonded to more. NMe₂ is dimethylamido.", "surface": "α-cristobalite SiO₂(101) with 4.9 single silanols per nm², carrying the product of O–H* + Ga(NMe₂)₃ → O–Ga(NMe₂)₂* + HNMe₂. Its Ga atom is bonded to one O and one OH of the face's own", "molecules": ["Ga(NMe₂)₃, tris(dimethylamido)gallium", "H, hydrogen atom", "HNMe₂, dimethylamine"], "series": [{"series": "on α-cristobalite SiO₂(101) with 4.9 single silanols per nm²: first M(NMe₂)₃ binds at O–H and loses NMe₂ as HNMe₂; and in this step an H atom takes the grafted group's NMe₂, as HNMe₂", "what_changes": "the central atom M", "here": "Ga"}, {"series": "on α-cristobalite SiO₂(101) with 4.9 single silanols per nm²: first GaL₃ binds at O–H and loses L as HL; and in this step an H atom takes the grafted group's L, as HL", "what_changes": "the ligand L", "here": "NMe₂"}], "method": {"slab": "The slab was cut from the bulk crystal, with two sheets of tetrahedra. Its lowest layers are held at the bulk's places, and their cut bonds are capped with H. Its top was annealed with the learned potential PET-MAD-S 1.6, and r²SCAN+rVV10 then chose among several forms. The cell has r²SCAN+rVV10's own lattice constants. For this record DFT relaxed all but the 40 held atoms of the slab's 130 (GaSi₃₂C₄H₂₇N₂O₆₄), in a periodic cell of 12.86 by 12.86 Å at 99° (1.63 nm²) that is 25 Å high.", "dft": "Plane-wave PAW DFT in our DFT code, with a cutoff of 540 eV (around which the plane waves fade out), the Γ point alone, Gaussian smearing of 0.01 eV and a dipole correction. Each gas is one molecule in a box, at the same cutoff. Structures were converged on r²SCAN+rVV10's own forces, to 0.03 eV/Å unless a doubt says otherwise, by our optimiser, in which a learned potential only chooses the next point. Each energy is then a single point with a search for lower electronic states, magnetic ones included. The values in HSE06-D3(BJ), rev-vdW-DF2, RPBE and ωB97M-V are such single points on r²SCAN+rVV10's structures, and not those methods' own minima or saddles. RPBE has no dispersion term, so can put a state that dispersion binds, as it does a large adsorbed molecule, far too high.", "search": "The radical was set down by rule at the 2 most open sites, and the path was sought in DFT from there. A wider search, with a learned potential, gave no path that DFT followed without other bonds changing. Each saddle has a negative curvature in DFT, and was followed down on both sides. Another path, or another reaction altogether, may exist.", "clusters": "A value “on a cluster” is the slab's in ωB97M-V, plus the named method's less ωB97M-V's on C2H14GaN2O2Si, which is cut from each structure around the reacting atoms, with H on its 6 cut bonds. A gas is its own cluster. Those runs are our DFT code's, all-electron and scalar-relativistic, with the functionals in x2c-TZVPPall with added diffuse functions, and with no counterpoise correction. CCSD(T) is on restricted Hartree–Fock orbitals, with a frozen core and frozen natural orbitals, in x2c-TZVPPall, and MP2 adds the step to x2c-QZVPPall with diffuse functions, without extrapolating. Whatever the cluster leaves out, such as most of a molecule's binding by dispersion, stays the hybrid's. As a test of the cut, the change from r²SCAN+rVV10 to ωB97M-V in the barrier differs by 0.03 eV between cluster and slab, or 27% of that value.", "zero_point_terms": "They are harmonic, from the vibrations of 15 atoms at and around the reacting bonds, with all the others held. Each is for r²SCAN+rVV10's own states, and needn't suit a method whose value is between others.", "warnings": "The optimiser's points go through the program's interface for dynamics, which can warn of a trajectory's energy whenever the search jumps to an unrelated structure. A real change of electronic state at a given structure shows against its single point, and is then listed as a doubt."}, "known_errors": ["This sort of step hasn't been checked against measurements. Where 17 of our saddles' energies from the gas were set against experiments, mostly for small molecules on silicon and metals, r²SCAN+rVV10 was off by 0.38 eV on average (70% of their mean size), and too low in 16. On the same structures the error was 0.30 eV (55%) in rev-vdW-DF2, 0.28 eV (51%) in RPBE.", "On our structures, mostly of non-metals, VASP's single points repeated 133 of r²SCAN+rVV10's barriers to 0.008 eV on average (1% of their mean size), and 159 reaction energies to 0.012 eV (1%). A finer k-mesh moved such values by under 0.01 eV on average (under 1%), and by 0.17 eV at most.", "Energies are electronic ones, extrapolated to no smearing, with no zero-point, thermal or entropy terms and no spin–orbit coupling. They hold for this slab and coverage, and the slab's size wasn't varied for this case."], "doubts": ["Some of these results are doubtful; see the notes after them."], "reacting_bonds": {"site_and_mechanism": "at the ligand's N", "bonds_to_form": ["H131–N123"], "bonds_free_to_break_or_stay": ["Ga112–N123"]}, "outcome": "One saddle was found on the path. The path's largest rise is from the path's end to the products apart.", "values": [{"quantity": "barrier", "definition": "The energy of the saddle less that of the path's start.", "eV": {"r²SCAN+rVV10": 0.12, "CCSD(T) on a cluster": 0.13, "HSE06-D3(BJ)": 0.16, "rev-vdW-DF2": 0.11, "RPBE": 0.09, "ωB97M-V": 0.16}, "agreement": "The slab's 4 methods with dispersion span 0.05 eV, or 42% of r²SCAN+rVV10's value.", "zero_point_term_to_add_eV": {"r²SCAN+rVV10": 0.0}}, {"quantity": "saddle's energy from the gas", "definition": "The energy of the saddle less that of the reactants apart. It's negative where the saddle lies below the gas's level.", "eV": {"r²SCAN+rVV10": 0.01, "CCSD(T) on a cluster": 0.13, "HSE06-D3(BJ)": 0.12, "rev-vdW-DF2": 0.01, "RPBE": 0.19, "ωB97M-V": 0.18}, "agreement": "The slab's 4 methods with dispersion agree on the sign, and span 0.17 eV.", "zero_point_term_to_add_eV": {"r²SCAN+rVV10": 0.03}}, {"quantity": "reverse barrier", "definition": "The energy of the saddle less that of the path's end.", "eV": {"r²SCAN+rVV10": 1.77, "CCSD(T) on a cluster": 1.73, "HSE06-D3(BJ)": 1.82, "rev-vdW-DF2": 1.92, "RPBE": 2.09, "ωB97M-V": 1.89}, "agreement": "The slab's 4 methods with dispersion span 0.15 eV, or 8% of r²SCAN+rVV10's value.", "zero_point_term_to_add_eV": {"r²SCAN+rVV10": -0.3}}, {"quantity": "largest rise", "definition": "Each method's own largest rise from one state to a later one, between the reactants and the products, among the states that it calculated. In r²SCAN+rVV10 it's from the path's end to the products apart.", "eV": {"r²SCAN+rVV10": 0.96, "CCSD(T) on a cluster": 0.99, "HSE06-D3(BJ)": 0.93, "rev-vdW-DF2": 0.85, "RPBE": 0.31, "ωB97M-V": 0.94}, "agreement": "The slab's 4 methods with dispersion span 0.11 eV, or 11% of r²SCAN+rVV10's value.", "zero_point_term_to_add_eV": {"r²SCAN+rVV10": -0.09}}, {"quantity": "adsorption energy", "definition": "The energy of the path's start less that of the reactants apart. It's negative where the gas binds, before it reacts. That state is only where the aimed path led.", "eV": {"r²SCAN+rVV10": -0.11, "CCSD(T) on a cluster": 0.0, "HSE06-D3(BJ)": -0.05, "rev-vdW-DF2": -0.1, "RPBE": 0.1, "ωB97M-V": 0.02}, "agreement": "The slab's 4 methods with dispersion lie on both sides of zero, and span 0.13 eV, or 118% of r²SCAN+rVV10's value. RPBE, without dispersion, has the opposite sign to r²SCAN+rVV10.", "zero_point_term_to_add_eV": {"r²SCAN+rVV10": 0.03}}, {"quantity": "reaction energy", "definition": "The energy of the products apart less that of the reactants apart. It's negative where the step releases energy. The surface after was relaxed from this path's end, and may not be in its lowest form.", "eV": {"r²SCAN+rVV10": -0.8, "CCSD(T) on a cluster": -0.61, "HSE06-D3(BJ)": -0.77, "rev-vdW-DF2": -1.05, "RPBE": -1.58, "ωB97M-V": -0.77}, "agreement": "The slab's 4 methods with dispersion agree on the sign, and span 0.28 eV, or 35% of r²SCAN+rVV10's value. RPBE, without dispersion, has the same sign as r²SCAN+rVV10.", "zero_point_term_to_add_eV": {"r²SCAN+rVV10": 0.24}}, {"quantity": "reaction energy before anything leaves", "definition": "The energy of the path's end less that of the reactants apart.", "eV": {"r²SCAN+rVV10": -1.76, "CCSD(T) on a cluster": -1.61, "HSE06-D3(BJ)": -1.7, "rev-vdW-DF2": -1.9, "RPBE": -1.89, "ωB97M-V": -1.71}, "agreement": "The slab's 4 methods with dispersion agree on the sign, and span 0.20 eV, or 11% of r²SCAN+rVV10's value. RPBE, without dispersion, has the same sign as r²SCAN+rVV10.", "zero_point_term_to_add_eV": {"r²SCAN+rVV10": 0.33}}, {"quantity": "desorption energy of what leaves", "definition": "The energy of the products apart less that of the path's end. It includes the surface's relaxation afterwards, and no barrier to it was searched for.", "eV": {"r²SCAN+rVV10": 0.96, "CCSD(T) on a cluster": 0.99, "HSE06-D3(BJ)": 0.93, "rev-vdW-DF2": 0.85, "RPBE": 0.31, "ωB97M-V": 0.94}, "agreement": "The slab's 4 methods with dispersion agree on the sign, and span 0.11 eV, or 11% of r²SCAN+rVV10's value. RPBE, without dispersion, has the same sign as r²SCAN+rVV10.", "zero_point_term_to_add_eV": {"r²SCAN+rVV10": -0.09}}], "rate_constants": {"about": "log₁₀ of rates in s⁻¹ over one saddle at one site, by harmonic transition-state theory. Each takes its method's energies, and r²SCAN+rVV10's quantum vibrations of the atoms that the zero-point terms cover, with those under 50 cm⁻¹ raised to that. The spread is that of the methods with dispersion. It isn't the whole error, since tunnelling, other paths, anharmonic motion and the other atoms' entropy are left out. None is given where a barrier is too low for the theory, or from a molecule that the method binds by under 3kT. They haven't been checked against measurements, and aren't rates of growth or etching.", "tables": [{"of": "From the gas over the saddle. It's for a free site and an ideal gas at 1 Torr, and holds while adsorbed molecules mostly desorb again. None is given where they would mostly fill the site.", "rates": [{"celsius": 100, "log10_per_second": {"r²SCAN+rVV10": 5.0, "CCSD(T) on a cluster": 3.5, "HSE06-D3(BJ)": 3.6, "rev-vdW-DF2": 5.0, "RPBE": 2.6, "ωB97M-V": 2.7}, "spread_in_decades": 2.3}, {"celsius": 200, "log10_per_second": {"r²SCAN+rVV10": 5.1, "CCSD(T) on a cluster": 3.9, "HSE06-D3(BJ)": 4.0, "rev-vdW-DF2": 5.1, "RPBE": 3.2, "ωB97M-V": 3.3}, "spread_in_decades": 1.8}, {"celsius": 300, "log10_per_second": {"r²SCAN+rVV10": 5.1, "CCSD(T) on a cluster": 4.2, "HSE06-D3(BJ)": 4.2, "rev-vdW-DF2": 5.2, "RPBE": 3.6, "ωB97M-V": 3.7}, "spread_in_decades": 1.5}, {"celsius": 400, "log10_per_second": {"r²SCAN+rVV10": 5.2, "CCSD(T) on a cluster": 4.3, "HSE06-D3(BJ)": 4.4, "rev-vdW-DF2": 5.2, "RPBE": 3.8, "ωB97M-V": 3.9}, "spread_in_decades": 1.3}]}, {"of": "Backwards from the path's end over the saddle. The molecule can desorb instead, so this doesn't rank gases by how readily they react.", "rates": [{"celsius": 100, "log10_per_second": {"r²SCAN+rVV10": -7.5, "CCSD(T) on a cluster": -7.1, "HSE06-D3(BJ)": -8.2, "rev-vdW-DF2": -9.5, "RPBE": -11.8, "ωB97M-V": -9.2}, "spread_in_decades": 2.4}, {"celsius": 200, "log10_per_second": {"r²SCAN+rVV10": -3.3, "CCSD(T) on a cluster": -2.9, "HSE06-D3(BJ)": -3.8, "rev-vdW-DF2": -4.8, "RPBE": -6.6, "ωB97M-V": -4.6}, "spread_in_decades": 1.9}, {"celsius": 300, "log10_per_second": {"r²SCAN+rVV10": -0.4, "CCSD(T) on a cluster": -0.1, "HSE06-D3(BJ)": -0.9, "rev-vdW-DF2": -1.7, "RPBE": -3.2, "ωB97M-V": -1.5}, "spread_in_decades": 1.6}, {"celsius": 400, "log10_per_second": {"r²SCAN+rVV10": 1.6, "CCSD(T) on a cluster": 1.8, "HSE06-D3(BJ)": 1.2, "rev-vdW-DF2": 0.5, "RPBE": -0.8, "ωB97M-V": 0.6}, "spread_in_decades": 1.3}]}]}, "notes": ["A separate search over sites and conformers found no product of this equation alone that lies more than 0.05 eV below this path's."], "states": {"about": "All of these are r²SCAN+rVV10's, unless a key names another method. An atom's number is its place in the cell, and a bonded neighbour is any atom within about 1.3 times the sum of the covalent radii, which at a saddle can be a mere contact. Energies count from the surface before the step, with any arriving gas far away. An imaginary wavenumber is from DFT's curvature along a direction that the optimiser's model gave, so its size is a lower limit. Stiff vibrations are the harmonic ones above 1300 cm⁻¹, of the atoms around the reacting bonds alone. Atoms' moments are Hirshfeld's. A slab's gap and edges are those of the whole thin slab at its k-points, surface states and underside included, so they aren't the material's own. Where a molecule has no bound empty level, its LUMO is a state of its box. The dipole is the whole cell's, and is positive where its positive end is on top.", "in_order": [{"state": "the surface before the step", "is": "a minimum", "lengths_Å": {"Ga112–N123": 1.89}, "bonded_neighbours_Å": {"Ga112": "O98 1.81, O104 2.08, N114 1.88, N123 1.89", "N123": "C124 1.47, C122 1.47, Ga112 1.89"}, "bader_charges_e": {"Ga112": 1.81, "N123": -1.22}, "gap_eV": {"r²SCAN+rVV10": 4.43, "HSE06-D3(BJ)": 5.3}, "band_edges_from_the_vacuum_eV": {"r²SCAN+rVV10": {"highest_filled": -5.55, "lowest_empty": -1.12}, "HSE06-D3(BJ)": {"highest_filled": -6.22, "lowest_empty": -0.91}}, "dipole_e_Å": 0.43}, {"state": "the arriving gas", "is": "an atom of H", "bonded_neighbours_Å": {"H131": "none"}, "bader_charges_e": {"H131": 0.0}, "moments_muB": {"molecule": 1.0, "H131": 1.0}}, {"state": "the path's start", "is": "a minimum", "energy_eV": -0.11, "lengths_Å": {"H131–N123": 3.95, "Ga112–N123": 1.89}, "bonded_neighbours_Å": {"Ga112": "O98 1.81, O104 2.08, N114 1.88, N123 1.89", "N123": "C124 1.46, C122 1.47, Ga112 1.89", "H131": "none"}, "bader_charges_e": {"Ga112": 1.81, "N123": -1.22, "H131": 0.01}, "moments_muB": {"cell": 1.0, "H131": 0.86}, "gap_eV": {"r²SCAN+rVV10": 3.03, "HSE06-D3(BJ)": 4.84}, "dipole_e_Å": 0.42}, {"state": "the saddle", "is": "a saddle", "energy_eV": 0.01, "lengths_Å": {"H131–N123": 2.62, "Ga112–N123": 1.88}, "angles_deg": {"Ga112–N123–H131": 128}, "imaginary_wavenumber_per_cm": 214, "bonded_neighbours_Å": {"Ga112": "O98 1.81, O104 2.06, N123 1.88, N114 1.89", "N123": "C124 1.46, C122 1.47, Ga112 1.88", "H131": "none"}, "bader_charges_e": {"Ga112": 1.82, "N123": -1.2, "H131": 0.0}, "moments_muB": {"cell": 1.0, "H131": 0.75}, "gap_eV": {"r²SCAN+rVV10": 2.23, "HSE06-D3(BJ)": 3.7}, "dipole_e_Å": 0.36}, {"state": "the path's end", "is": "a minimum", "energy_eV": -1.76, "lengths_Å": {"H131–N123": 1.02, "Ga112–N123": 2.14}, "bonded_neighbours_Å": {"Ga112": "O98 1.83, N114 1.94, N123 2.14", "N123": "H131 1.02, C124 1.47, C122 1.48, Ga112 2.14", "H131": "N123 1.02"}, "bader_charges_e": {"Ga112": 1.18, "N123": -1.09, "H131": 0.39}, "moments_muB": {"cell": 1.0, "Ga112": 0.62, "N114": 0.13}, "gap_eV": {"r²SCAN+rVV10": 1.7, "HSE06-D3(BJ)": 2.26}, "dipole_e_Å": 0.88, "other_bonds_since_the_reactants": "O104–Ga112 parted"}, {"state": "the surface after the step", "is": "a minimum", "stiff_vibrations_per_cm": [3699], "bonded_neighbours_Å": {"Ga112": "O98 1.82, O104 2.21, N114 1.93"}, "bader_charges_e": {"Ga112": 1.21}, "moments_muB": {"cell": 1.0, "Ga112": 0.62, "N114": 0.16}, "gap_eV": {"r²SCAN+rVV10": 1.69, "HSE06-D3(BJ)": 2.28}, "band_edges_from_the_vacuum_eV": {"r²SCAN+rVV10": {"highest_filled": -4.97, "lowest_empty": -3.28}, "HSE06-D3(BJ)": {"highest_filled": -5.35, "lowest_empty": -3.07}}, "dipole_e_Å": 0.35}, {"state": "the leaving gas", "is": "a molecule of C₂H₇N", "lengths_Å": {"H131–N123": 1.01}, "bonded_neighbours_Å": {"N123": "H131 1.01, C124 1.45, C122 1.45", "H131": "N123 1.01"}, "bader_charges_e": {"N123": -1.03, "H131": 0.34}, "homo_lumo_gap_eV": {"r²SCAN+rVV10": 5.15, "HSE06-D3(BJ)": 5.61}}]}, "structures": {"about": "Positions in Å of the reacting groups and the atoms that hold them, with the vacuum along +z. The slab is periodic in its plane, so two bonded atoms may be printed a cell apart. The minima and saddles are r²SCAN+rVV10's.", "the path's start": "O98 1.45 11.23 13.77; O104 4.72 11.44 14.09; Ga112 2.83 11.31 14.94; N114 2.64 13.01 15.70; C122 2.05 8.70 15.75; N123 3.21 9.56 15.54; C124 4.13 9.47 16.68; H125 1.34 8.81 14.94; H126 1.53 8.91 16.70; H127 2.36 7.65 15.78; H128 5.00 10.12 16.54; H129 4.51 8.44 16.78; H130 3.65 9.74 17.63; H131 3.23 5.74 14.54", "the saddle": "O98 1.46 11.24 13.80; O104 4.67 11.38 14.06; Ga112 2.82 11.41 14.97; N114 2.67 13.17 15.63; C122 1.83 9.27 16.44; N123 3.07 9.78 15.87; C124 4.14 9.75 16.87; H125 1.04 9.27 15.69; H126 1.48 9.85 17.31; H127 1.96 8.24 16.79; H128 5.07 10.15 16.46; H129 4.34 8.72 17.17; H130 3.89 10.32 17.78; H131 2.85 7.35 14.90", "the path's end": "O98 1.41 11.33 13.78; O104 4.93 11.50 14.18; Ga112 1.82 11.43 15.56; N114 1.97 13.32 15.97; C122 -1.17 11.88 15.56; N123 -0.19 10.88 16.03; C124 -0.47 10.40 17.39; H125 -0.89 12.20 14.56; H126 -1.16 12.74 16.23; H127 -2.18 11.46 15.53; H128 0.24 9.62 17.66; H129 -1.49 10.00 17.46; H130 -0.37 11.23 18.09; H131 -0.25 10.08 15.39"}, "notes_on_the_results": {"doubts": ["At the saddle none of the step's own bonds is clearly forming or breaking: each is either well beyond a bond's length or little changed by the unstable mode, in which H131 moves most. So it's either a very loose saddle or that of another motion on the way, such as a group's turning. Values that rest on it are this path's, and a better path may lie lower."]}, "run_times": ["search for the lowest product with the learned potential PET-MAD and D3(BJ), 2 runs (131 to 140 atoms): 688 to 703 s each on 16 vCPUs (AMD EPYC, Intel Xeon).", "first guesses at the step's saddles with the learned potential PET-MAD and D3(BJ) (140 atoms): 631 s on 16 vCPUs (AMD EPYC).", "relaxations with a learned potential, and not DFT (130 atoms): 47 s on one shared H100.", "checks of the proposed structures with the learned potential PET-MAD and D3(BJ) (140 atoms): 103 s on 8 vCPUs (Intel Xeon).", "r²SCAN+rVV10 relaxation in our DFT code, with the learned potential PET-MAD choosing the steps, 10 runs (112 to 130 atoms): 32 to 717 s each on 16 vCPUs (AMD EPYC, Intel Xeon).", "r²SCAN+rVV10 single point in our DFT code, with a search for lower electronic states, 13 runs (112 to 131 atoms): 43 to 278 s each on 16 vCPUs (AMD EPYC, AMD EPYC 9755, Intel Xeon, Intel Xeon 6975P-C, Intel Xeon Platinum 8488C).", "r²SCAN+rVV10 relaxation of a molecule in our DFT code, with the learned potential PET-MAD choosing the steps (28 atoms): 26 s on 16 vCPUs (AMD EPYC).", "r²SCAN+rVV10 single point of a molecule in our DFT code, with a search for lower electronic states (28 atoms): 31 s on 16 vCPUs (AMD EPYC).", "search for the step's paths with the learned potential PET-MAD and D3(BJ) (131 atoms): 3,552 s on 16 vCPUs (Intel Xeon).", "r²SCAN+rVV10 relaxation of a molecule in our DFT code, with the learned potential PET-MAD choosing the steps, 3 runs (1 to 10 atoms): 23 to 45 s each on 8 vCPUs (AMD EPYC, Intel Xeon).", "r²SCAN+rVV10 single point of a molecule in our DFT code, with a search for lower electronic states, 3 runs (1 to 10 atoms): 22 to 39 s each on 8 vCPUs (AMD EPYC, AMD EPYC 9755).", "rev-vdW-DF2 single point of a molecule in our DFT code, with a search for lower electronic states, 2 runs (1 to 10 atoms): 17 s each on 8 vCPUs (AMD EPYC).", "RPBE single point of a molecule in our DFT code, with a search for lower electronic states, 2 runs (1 to 10 atoms): 10 to 11 s each on 8 vCPUs (AMD EPYC).", "HSE06-D3(BJ) single point of a molecule in our DFT code, with a search for lower electronic states, 2 runs (1 to 10 atoms): 9 to 21 s each on 8 vCPUs (AMD EPYC).", "ωB97M-V single point of a molecule in our DFT code, with a search for lower electronic states, 2 runs (1 to 10 atoms): 31 to 52 s each on 8 vCPUs (AMD EPYC).", "rev-vdW-DF2 single point in our DFT code, with a search for lower electronic states, 2 runs (121 to 130 atoms): 71 to 138 s each on 16 vCPUs (AMD EPYC 9755, Intel Xeon).", "RPBE single point in our DFT code, with a search for lower electronic states, 2 runs (121 to 130 atoms): 34 to 89 s each on 16 vCPUs (AMD EPYC, AMD EPYC 9755).", "HSE06-D3(BJ) single point in our DFT code, with a search for lower electronic states, 2 runs (121 to 130 atoms): 16 s each on one H100.", "ωB97M-V single point in our DFT code, with a search for lower electronic states, 2 runs (121 to 130 atoms): 29 to 30 s each on one H100.", "r²SCAN+rVV10 force constants by finite differences in our DFT code, 6 runs (121 to 131 atoms): 873 to 4,478 s each on 16 vCPUs (AMD EPYC, Intel Xeon, Intel Xeon 6975P-C).", "r²SCAN+rVV10 force constants by finite differences in our DFT code, 2 runs (1 to 10 atoms): 34 to 159 s each on 8 vCPUs (AMD EPYC).", "r²SCAN+rVV10 search for saddles and their ends in our DFT code, with the learned potential PET-MAD choosing the steps (131 atoms): 21,791 s on 16 vCPUs (Intel Xeon).", "rev-vdW-DF2 single points on 4 structures in our DFT code, with a search for lower electronic states (131 atoms): 373 s on 16 vCPUs (Intel Xeon).", "RPBE single points on 4 structures in our DFT code, with a search for lower electronic states (131 atoms): 402 s on 16 vCPUs (Intel Xeon).", "HSE06-D3(BJ) single points on 4 structures in our DFT code, with a search for lower electronic states (131 atoms): 55 s on one H100.", "ωB97M-V single points on 4 structures in our DFT code, with a search for lower electronic states (131 atoms): 143 s on one H100.", "single points of a molecule or a capped cluster in HSE06-D3(BJ), ωB97M-V, r²SCAN+rVV10, in a triple-zeta basis, in our DFT code, 7 runs (1 to 22 atoms): 3 to 27 s each on 8 vCPUs (AMD EPYC).", "CCSD(T) of a molecule or a capped cluster in a triple-zeta basis, with MP2 in a quadruple-zeta one, in our DFT code, 5 runs (12 to 22 atoms): 226 to 1,086 s each on 16 vCPUs (Intel Xeon, Intel Xeon 6975P-C).", "CCSD(T) of a molecule or a capped cluster in a triple-zeta basis, with MP2 in a quadruple-zeta one, in our DFT code, 2 runs (1 to 10 atoms): 2 to 14 s each on 8 vCPUs (AMD EPYC)."]}